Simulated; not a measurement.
{"material": "amorphous Al₅₀Si₃₉Mg₁₁ oxide", "family": "amorphous high-κ oxides", "design": {"base": "Al", "second": "Si", "second_percent": 39, "third": "Mg", "third_percent": 11, "fourth": null, "fourth_percent": 0, "nitrogen": 0}, "nominal_atomic_percent": {"Al": 18.94, "Mg": 4.17, "O": 62.12, "Si": 14.77}, "method": "The learned potential PET-MAD-S 1.6 cooled 6 melts of about 100 atoms (starting temperature 3500 to 4300 K) at 78 to 94 K/ps, with its pressure corrected to DFT's, to 45% of their starting temperature, and then to 300 K in a few ps. r²SCAN+rVV10 then relaxed each glass's atoms and volume at 0 K. Springs kept the hot anions from pairing. So fast a quench leaves more disorder than a real glass has, and the composition may really crystallise or unmix. VASP then calculated the cells in r²SCAN+rVV10 at one k-point, without spin. A learned potential proposes how the ions follow a strain or a field, and directions in which it slides are pinned. That can leave one cell's modulus a fifth too high. The moduli are Voigt's averages, an upper bound. Neighbours are counted within 1.32 times the cation's usual distance to its three nearest anions, and their means are over the cations. The mean bond length averages each kind of bond's median. The formation energy is from the elements' crystals and molecules, with no correction. The electrons' responses are plain r²SCAN's. The spectrum is of independent electrons on a finer mesh, with the empty bands raised by HSE06's shift. Tauc's line is fitted where α is 30,000 to 200,000 per cm, and no gap is given where it ends well below the cells' lowest transitions. The index is at 633 nm, from ε∞ in a finite field, with that spectrum's dispersion.", "check_against_measurements": {"summary": "Against measurements on dense films and bulk glasses of oxides and oxynitrides, this method's mean error, and its root-mean-square error in a change, were: density 1% low and 5% (45 cases); Young's modulus 18% low and 21% (29 cases); index 1% high and 3% (34 cases); dielectric constant κ 3% low and 37% (76 cases); Tauc gap 13% low and 23% (31 cases, and 1 with no value). Over amorphous materials of all sorts, they were 1% high and 2% for 50 bond lengths, and 1% high and 13% for 53 coordination numbers. No formation energy or thermal conductivity was compared.", "properties": {"density": {"bar": "met", "least_change_taken_as_resolved": "12%"}, "Young's modulus": {"bar": "missed, with an error in a change of 21% (23% among films), against a bar of 11% and 64% for predicting no change", "least_change_taken_as_resolved": "26%"}, "refractive index": {"bar": "missed, with an error in a change of 4.1% among films, against a bar of 3.5% and 19% for predicting no change", "least_change_taken_as_resolved": "7%"}, "dielectric constant κ": {"bar": "missed, with an error in a change of 37% (45% among films), against a bar of 15% and 90% for predicting no change", "least_change_taken_as_resolved": "57%"}, "Tauc gap": {"bar": "missed, with an error in a change of 23%, against a bar of 9% and 39% for predicting no change", "least_change_taken_as_resolved": "26%"}, "mean bond length": {"bar": "missed, with an error in a change of 2.7% among films, against a bar of 2% and 22% for predicting no change", "least_change_taken_as_resolved": "4%"}, "mean coordination number": {"bar": "missed, with an error in a change of 13% (15% among films), against a bar of 10% and 69% for predicting no change", "least_change_taken_as_resolved": "17%"}}}, "density_g_per_cm3": {"mean": 2.798, "standard_error": 0.046, "cells": 6}, "youngs_modulus_gpa": {"mean": 108.492, "standard_error": 5.087, "cells": 6}, "refractive_index": {"mean": 1.597, "standard_error": 0.013, "cells": 4}, "static_dielectric_constant": {"mean": 6.791, "standard_error": 0.376, "cells": 4}, "tauc_gap_ev": {"mean": 6.009, "standard_error": 0.035, "cells": 4}, "mean_coordination": {"mean": 4.298, "standard_error": 0.036, "cells": 6}, "mean_bond_length_angstrom": {"mean": 1.768, "standard_error": 0.005, "cells": 6}, "formation_energy_ev_per_atom": {"mean": -3.073, "standard_error": 0.005, "cells": 6}, "neighbours": {"Al": {"O": {"number": 4.368, "median_distance_angstrom": 1.795}}, "Mg": {"O": {"number": 4.96, "median_distance_angstrom": 2.076}}, "O": {"Al": {"number": 1.332, "median_distance_angstrom": 1.795}, "Mg": {"number": 0.332, "median_distance_angstrom": 2.076}, "Si": {"number": 0.957, "median_distance_angstrom": 1.625}}, "Si": {"O": {"number": 4.022, "median_distance_angstrom": 1.625}}}, "spectrum": {"note": "Near and below the gap it includes the defect states that so fast a quench leaves.", "photon_energy_ev": [5.0, 5.5, 6.0, 6.5, 7.0, 7.5, 8.0, 8.5, 9.0], "epsilon_2": [0.0, 0.002, 0.015, 0.059, 0.15, 0.27, 0.486, 0.639, 0.856]}, "notes_on_the_results": {"remarks": ["HSE06's highest filled and lowest empty levels at Γ, which may be a defect's, lie 5.74, 5.53, 5.19, 5.86 eV apart in the cells. It puts the six levels on each side of the gap 1.15 eV further apart, on average, than r²SCAN does.", "Tauc's line is fitted to the cells' mean r²SCAN spectrum of independent electrons, raised by that much, where α is 30,000 to 200,000 cm⁻¹. α first reaches 10,000 cm⁻¹ at 6.45 eV and 100,000 cm⁻¹ at 8.00 eV.", "The cells' own indices are 1.595, 1.628, 1.564, 1.599, and those cells' mean density is 2.794 g/cm³."]}, "run_times": ["melt and quench on the learned potential PET-MAD-S 1.6, 6 runs (97 to 103 atoms): 4,091 to 4,625 s each on 4 vCPUs (AMD EPYC, Intel Xeon).", "r²SCAN+rVV10 relaxation in VASP, 6 runs (97 to 103 atoms): 149 to 355 s each on 16 vCPUs (AMD EPYC, Intel Xeon).", "r²SCAN response to a field in VASP, 4 runs (97 to 103 atoms): 546 to 875 s each on 16 vCPUs (AMD EPYC, Intel Xeon).", "r²SCAN+rVV10 force constants in VASP, 4 runs (97 to 103 atoms): 425 to 705 s each on 16 vCPUs (AMD EPYC).", "r²SCAN+rVV10 elastic constants in VASP, 6 runs (97 to 103 atoms): 556 to 1,052 s each on 16 vCPUs (AMD EPYC, Intel Xeon).", "HSE06 levels in VASP, 4 runs (97 to 103 atoms): 86 to 135 s each on 16 vCPUs (AMD EPYC, Intel Xeon).", "r²SCAN optical spectrum in VASP, 4 runs (97 to 103 atoms): 378 to 632 s each on 16 vCPUs (AMD EPYC, Intel Xeon)."]}